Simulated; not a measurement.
{"formula": "Dy2O3", "space_group": "Ia-3", "property": "point defect", "of": {"defect": "H on O's site"}, "method": {"name": "r²SCAN supercell at one k-point, searched from several starting structures in PBEsol, corrected for its size, and set against HSE06's band edges, with the energies of the states that are stable or nearly so from a larger supercell of 160 atoms", "program": "VASP 6.6.1, with our DFT code for the band edges and the permittivity, and pydefect 0.10.1 for the correction", "known_error": "This sort of defect wasn't checked systematically, but donors' levels deeper than 0.1 eV were 0.4 eV from measured ones on average, and anion vacancies' 0.6 eV; formation energies were 0.5 eV off for Schottky and Frenkel pairs, nearly all in halides, and a like calculation of neutral oxygen vacancies was 0.8 eV off; those tests had no larger supercell."}, "notes": ["Aligned by the mean electrostatic potential, HSE06's valence-band top lies 0.71 eV below r²SCAN's, and its conduction-band bottom 0.25 eV above r²SCAN's, whose gap is 4.52 eV with the supercell's settings. The 4f electrons of Dy are held in the core, so any band edge, level or trapping that they would bring is left out. Unless it is said below, a deep level stays put while those edges move, so its depth changes by that edge's shift.", "The remaining notes are on the crystal's structure and ground state.", "Dy is calculated as trivalent, with its 4f electrons held in the core, so their moment and levels are left out. Its PAW file is pslibrary's, regenerated with an added f projector that was set by agreement with VASP.", "The gap in r²SCAN is usually too narrow, but the 4f levels that are left out, above all Pr's and Tb's, can really lie inside a wide gap, and make the real one narrower still."], "caution": "Some of these results are doubtful; see the notes after them.", "values": {"host_band_gap_eV": 5.48, "stable_charges": null, "transition_levels": [{"charges": "+1/0", "above_valence_band_eV": null, "below_conduction_band_eV": null}, {"charges": "0/-1", "above_valence_band_eV": null, "below_conduction_band_eV": null}], "formation_energy_with_fermi_level_at_valence_band_top_eV": {"+1": -3.94, "0": null, "-1": 5.79}, "formation_energy_with_fermi_level_in_mid_gap_eV": -1.2, "growth_for_these_energies": {"favours_the_defect": "most", "chemical_potentials_from_elements_at_0_K_eV": {"H": -1.21, "O": -6.52}, "in_equilibrium_with": ["elemental Dy", "solid DyH₂ from the Materials Project"]}, "unpaired_electrons": {"+1": 0, "0": 1, "-1": 0}}, "structure": {"cell": {"a": 10.598}, "sites": [["Dy", "8a", 0, 0, 0], ["Dy", "24d", 0.2825, 0, 0.25], ["O", "48e", 0.0986, 0.141, 0.6295]], "relaxed_in": "r²SCAN", "starting_structure": "a calculated one from the Materials Project"}, "ground_state": {"method": "r²SCAN", "program": "our DFT code", "energy_above_hull_meV_per_atom": 0, "magnetic_order_without_4f_moments": "none"}, "notes_on_the_results": {"notes": ["Charges from +1 to −1 were calculated, in a supercell of 80 atoms whose images lie 10.6 Å apart. There, at one mean-value k-point, away from Γ, VASP relaxed 17 defect structures with PBEsol, and then, with r²SCAN, the best at each charge that the defect held. A relaxation stops, often at its first step in the second functional, once it is predicted to gain under 4 meV more in the first or 8 meV in the second, and that gain is counted. One that runs out of steps may have up to 50 meV left. The size correction (after Kumagai and Oba) uses a static permittivity of 12.8.", "With r²SCAN, VASP also relaxed the states that are stable or nearly so in a larger supercell, of 160 atoms whose images lie 15.0 Å apart, and corrected them likewise. That changed their energies by 0.00 eV at +1, +0.01 eV at 0, −0.01 eV at 0 with the electron trapped and 0.00 eV at −1. The results include those changes, while the structures, the relaxation that follows a capture and any other state's energy are the first cell's. Counting from the valence-band top, the first cell alone gave (+1/0) at 4.64 eV; (0/−1) unsettled at 5.09 eV. Not all of that is settled.", "The charges' crossing (+1/−1) lies 4.87 eV above the valence-band top.", "At a charge of +1, it has 4 Dy at 2.35 to 2.46 Å and 2 O at 2.84 Å, where O had 4 Dy at 2.25 to 2.33 Å and 2 O at 2.92 Å. At a charge of −1, it has 4 Dy at 2.28 to 2.36 Å and 5 O at 2.53 to 2.68 Å, where O had 4 Dy at 2.25 to 2.33 Å (of which 2 Dy are now 4.08 to 4.32 Å away), and lies 2.3 Å off the site. At a charge of 0 the defect has the localised electron. It is shared by two Dy, which close from 4.21 to 3.98 Å and hold 25% and 19% of its orbital.", "The following capture's numbers are only for information, and aren't settled, since the energy of one of its two charges isn't. At a charge of 0 the defect can capture a hole from the valence-band top, which frees 4.63 eV. The atoms then move, by 3.2 amu^½ Å in mass-weighted distance, and give 1.04 eV to phonons, so the emission peaks at 3.59 eV. Of that relaxation, 0.33 eV is the correction for the cell's size, mostly for the ions' polarisation beyond it. The motion and its forces are only those within the cell. By the forces that set off that motion, the phonons' mean energy is 57 meV, and so the Huang–Rhys factor is 18. That makes the band 0.57 eV wide at half its height in the cold, and 0.64 eV at 300 K. The two states' parabolas cross 3.1 eV up, which is the classical barrier to capture without light. Any error in HSE06's gap passes into these energies.", "At a charge of 0 the electron is loosely trapped. In our tests such ones came out up to 1.1 eV deeper than in HSE06, so that charge's energy and levels aren't settled.", "These numbers aren't settled, and are only for information. The charges that came out stable are +1, 0 and −1. With the Fermi level at the valence-band top, the formation energy came out at 0.69 eV at a charge of 0. A localised carrier's energy is from an orbital of the distorted cell without it, and moves with its band edge from r²SCAN to HSE06. Counted from the valence-band top, the runs put the level (+1/0) at 4.63 eV and the level (0/−1) at 5.09 eV.", "H₂ and O₂ are taken as no richer than at 1000 K and 1 bar, and all else is at 0 K. Steam and hydrogen's other gaseous compounds are counted only as solids at 0 K, so in a crystal that hydrogen reduces easily the true formation energy is higher. With the Fermi level less than 3.94 eV above the valence-band top its energy is below zero, so it would form until it had pushed the Fermi level back.", "At a charge of −1 it has moved so far that it is really an interstitial beside a vacancy. Only the nearest neighbours are listed, so longer bonds may be left out. HSE06 often makes so wide a gap too narrow, by a few tenths of an eV or, in the widest, by over 2 eV, so levels may lie further from one edge or both than is given, and one just inside the true gap may be missed. The edges' error also passes into the formation energies of charged states, and of those with a shallow or localised carrier.", "The functionals HSE06 and DD-RSH-CAM agree that this defect can turn positive (a donor level) or negative (an acceptor level), and that it is stable at a charge of +1 and −1. A level counts here however deep it is, and needn't dope the crystal. Further charges may be stable in each. The defect has no settled list of charges in r²SCAN. The one level that can be compared is (+1/−1): HSE06 and DD-RSH-CAM put it 89% and 86% of the way up their gaps, and differ by 3% of the gap. Levels that aren't settled in r²SCAN are left out of this comparison, and the functionals may differ more on those. These results aren't independent: each hybrid starts from r²SCAN's structures and spins and tries no other charge, and r²SCAN takes HSE06's band edges.", "The remaining notes are on the crystal's structure and ground state.", "Only estimates put some other structures of this formula higher, so one may still be lower. They rest partly on a stored DFT result in VASP's r²SCAN+rVV10, shifted by a fit to the scale of our DFT code's r²SCAN, and partly on a structure that a learned potential relaxed, and DFT didn't."]}, "run_times": {"this_property": ["Our DFT code, r²SCAN single point (40 atoms, 3×3×3 k-mesh): 10 s on 4 vCPUs (AMD EPYC).", "Our DFT code, HSE06 single point with band energies (40 atoms, 2×2×2 k-mesh, bands at 2 k-points): 2.6 min on 16 vCPUs (AMD EPYC).", "Our DFT code, r²SCAN single point with band energies (40 atoms, 32 k-points, bands at 4 k-points): 18 s on 4 vCPUs (AMD EPYC).", "Our DFT code, r²SCAN DFPT Γ-point phonons, permittivity and Born charges with their ground state (40 atoms, 3×3×3 k-mesh): 9.3 min on 16 vCPUs (AMD EPYC).", "pydefect, finite-size charge corrections, 24 runs: 2 to 4 s each on 4 vCPUs, summing to 53 s.", "Its runs, timed or not, include those on the perfect crystal, and any on an element, but not those behind its hull of competing phases."]}}